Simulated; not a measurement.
{"title": "B(C₂H₅)₃(g) → B(C₂H₅)₂* + C₂H₅*, at two bonded surface atoms (bare Al and bare N) on AlN(10-10)", "sort": "dissociative adsorption", "process": "epitaxy on AlN from the vapour, or its doping, pretreatment or contamination", "equation": "B(C₂H₅)₃(g) → B(C₂H₅)₂* + C₂H₅*", "surface": "AlN(10-10): the unreconstructed m-plane. It is clean. The site is two bonded surface atoms (Al and N), which are bare. In the equation, * marks a group on the surface.", "molecules": ["triethylborane"], "series": [{"series": "dissociative adsorption, as the reaction changes (crystal: AlN; face: (10-10); cover of the other sites: none; at two bonded surface atoms (bare Al and bare N))", "what_changes": "the reaction", "here": "B(C₂H₅)₃(g) → B(C₂H₅)₂* + C₂H₅*"}, {"series": "dissociative adsorption, as the crystal changes (reaction: B(C₂H₅)₃(g) → B(C₂H₅)₂* + C₂H₅*; face: (10-10); cover of the other sites: none; site: two bonded surface atoms)", "what_changes": "the crystal", "here": "AlN, at two bonded surface atoms (bare Al and bare N)"}, {"series": "dissociative adsorption, as the face changes (reaction: B(C₂H₅)₃(g) → B(C₂H₅)₂* + C₂H₅*; crystal: AlN; cover of the other sites: none)", "what_changes": "the face", "here": "(10-10), at two bonded surface atoms (bare Al and bare N)"}, {"series": "dissociative adsorption, as the site changes (reaction: B(C₂H₅)₃(g) → B(C₂H₅)₂* + C₂H₅*; crystal: AlN; face: (10-10); cover of the other sites: none)", "what_changes": "the site", "here": "at two bonded surface atoms (bare Al and bare N)"}], "method": {"slab": "The slab has 6 atomic layers, and was built at the bulk's r²SCAN+rVV10 lattice constants. Its lowest two layers are held, as is the underside's ending of H. The top's reconstruction and cover were chosen, and weren't tested against others. For this record DFT relaxed all but the 48 held atoms of the slab's 112 (Al₄₈N₄₈H₁₆), in a periodic cell of 12.42 by 9.95 Å at 90° (1.23 nm²) that is 25 Å high. Any DFT that went into making the slab beforehand, as for its lattice constants, was done in our DFT code, another plane-wave PAW code.", "dft": "Plane-wave PAW DFT in VASP 6.6.1, with a cutoff of 500 eV, a 2×2 mesh of k-points shifted from Γ by 0.5 and 0.5 of a step, Gaussian smearing of 0.02 eV and a dipole correction. Each gas is one molecule in a box, at the same cutoff. The PAW datasets are VASP's Al, B_GW, C_GW_new, H_GW and N_GW_new, whose projectors are applied in real space on slabs. Structures were converged on r²SCAN+rVV10's own forces, to 0.03 eV/Å unless a doubt says otherwise, by our optimiser, in which a learned potential only chooses the next point. Each energy is then a single point from a fresh start, with its total moment held at a whole number. Where a closed shell on a slab had orbitals that polarise easily, or a narrow gap, a start with opposed moments was tried too, and a triplet if that won, if the gap was narrow or, in r²SCAN+rVV10, if one atom had filled and empty levels close together. A molecule with a small gap was tried at other total moments. Other methods began from r²SCAN+rVV10's moments, and on a slab kept an open shell's total. The lowest state is given, and that search can miss a lower one. The values in HSE06-D3(BJ), rev-vdW-DF2 and RPBE are such single points on r²SCAN+rVV10's structures, and not those methods' own minima or saddles. RPBE has no dispersion term, so can put a state that dispersion binds, as it does a large adsorbed molecule, far too high. Short launches in RPBE start each run, seed its spins, and print the charges of r²SCAN+rVV10's orbitals, which they then hold still. Their energies and forces, of which VASP can warn, aren't used.", "search": "Paths were searched with the potential PET-MAD (PET-MAD-S 1.6, learned from r²SCAN without spin), with D3(BJ) added. From 2 choices of reacting atoms it relaxed 112 poses with the bonds half made, tried to climb from 16 of them to saddles, and drove the bonds from 10 other starts, and found 19 paths, repeats included. The choices were of these sorts: B(C₂H₅)₂ goes to the Al atom and C₂H₅ to the N atom; B(C₂H₅)₂ goes to the N atom and C₂H₅ to the Al atom. 2 of the lowest paths were then tried in DFT. The record gives one that runs downhill from the gas if there is one, and otherwise the lowest, preferring those without side reactions. Each saddle has a negative curvature in DFT, and was followed down on both sides. A lower path, or another reaction altogether, may exist. Any barrier between the gas and the path's start wasn't searched for in DFT.", "zero_point_terms": "They are harmonic, from the vibrations of 20 atoms at and around the reacting bonds, with all the others held. Each is for r²SCAN+rVV10's own states, and needn't suit a method whose value is between others. None is given for a value whose free molecule isn't wholly among those atoms. DFT's are from central differences of 0.03 Å, which soften the turning of an X–H, so that a free H₂'s or HF's reads up to about 200i cm⁻¹. "}, "known_errors": ["This sort of step missed our check against measurements. Against 3 measured activation energies of hydrides' and HCl's sticking on Si(001) and Ge(001), with zero-point terms added and the lowest of our mechanisms for each, r²SCAN+rVV10 was off by 0.33 eV on average (98% of their mean size), and too low in each. On the same structures the error was 0.26 eV (77%) in HSE06-D3(BJ), 0.21 eV (62%) in rev-vdW-DF2, 0.19 eV (57%) in RPBE. An apparent activation energy of sticking is only a rough measure of the saddle's energy from the gas. These checks, and any counts of repeated searches, are from calculations in our DFT code, another code. On our DFT code's structures for 81 cases, VASP's barriers and energies differed from that code's by a mean 0.016 eV in r²SCAN+rVV10 (1.4% of their mean size), by 0.009 eV or less in HSE06-D3(BJ) and RPBE (under 1%), and by 0.031 eV in rev-vdW-DF2 (3%). In the 38 quickest of 64 cases that were repeated whole, r²SCAN+rVV10's values differed by a median 0.013 eV (1%). But three of those searches ended with another path or site, and had values up to fourfold, or 1.5 eV, apart.", "In 94 random steps of this kind, a second search with two to four times the tries found a path more than 0.1 eV lower, or one with no barrier, in 6, where barriers averaged 1.0 eV. Six slower ones hadn't ended, and neither search can find a mechanism that wasn't among its routes.", "In our DFT code, a finer k-mesh moved barriers and reaction energies by under 0.01 eV on average (under 1%), and by 0.17 eV at most.", "Energies are electronic ones, extrapolated to no smearing, with no zero-point, thermal or entropy terms and no spin–orbit coupling. They hold for this slab and coverage, and the slab's size wasn't varied for this case."], "reacting_bonds": {"site_and_mechanism": "B(C₂H₅)₂ goes to the N atom and C₂H₅ to the Al atom", "bonds_to_form": ["B113–N6", "C114–Al2"], "bonds_to_break": ["B113–C114"]}, "outcome": "One saddle was found on the path.", "values": [{"quantity": "barrier", "definition": "The energy of the saddle less that of the path's start.", "eV": {"r²SCAN+rVV10": 0.0, "HSE06-D3(BJ)": 0.02, "rev-vdW-DF2": 0.01, "RPBE": 0.0}, "agreement": "The slab's 3 methods with dispersion span 0.02 eV.", "zero_point_term_to_add_eV": {"r²SCAN+rVV10": -0.02}}, {"quantity": "saddle's energy from the gas", "definition": "The energy of the saddle less that of the reactants apart. It's negative where the saddle lies below the gas's level.", "eV": {"r²SCAN+rVV10": -2.09, "HSE06-D3(BJ)": -2.36, "rev-vdW-DF2": -1.91, "RPBE": -0.16}, "agreement": "The slab's 3 methods with dispersion agree on the sign, and span 0.45 eV, or 22% of r²SCAN+rVV10's value. RPBE, without dispersion, has the same sign as r²SCAN+rVV10."}, {"quantity": "reverse barrier", "definition": "The energy of the saddle less that of the path's end.", "eV": {"r²SCAN+rVV10": 0.38, "HSE06-D3(BJ)": 0.38, "rev-vdW-DF2": 0.36, "RPBE": 0.43}, "agreement": "The slab's 3 methods with dispersion span 0.02 eV, or 5% of r²SCAN+rVV10's value.", "zero_point_term_to_add_eV": {"r²SCAN+rVV10": -0.01}}, {"quantity": "adsorption energy", "definition": "The energy of the path's start less that of the reactants apart. It's negative where the gas binds. In that state N6–B113 formed already, though none of the step's bonds has parted. Only places near the reacting sites were searched.", "eV": {"r²SCAN+rVV10": -2.1, "HSE06-D3(BJ)": -2.38, "rev-vdW-DF2": -1.91, "RPBE": -0.15}, "agreement": "The slab's 3 methods with dispersion agree on the sign, and span 0.47 eV, or 22% of r²SCAN+rVV10's value. RPBE, without dispersion, has the same sign as r²SCAN+rVV10."}, {"quantity": "reaction energy", "definition": "The energy of the path's end less that of the reactants apart. It's negative where the step releases energy. The product is the minimum in which this path ends, and may not be the lowest.", "eV": {"r²SCAN+rVV10": -2.47, "HSE06-D3(BJ)": -2.74, "rev-vdW-DF2": -2.27, "RPBE": -0.59}, "agreement": "The slab's 3 methods with dispersion agree on the sign, and span 0.47 eV, or 19% of r²SCAN+rVV10's value. RPBE, without dispersion, has the same sign as r²SCAN+rVV10."}, {"quantity": "reaction energy to the lowest product found", "definition": "The same equation's energy, to the lowest product of a separate search over sites and conformers, which a learned potential proposed and DFT relaxed. No path to that product was calculated. This case's series take this value. Its route or site, before it relaxed: B(C₂H₅)₂ goes to the N atom and C₂H₅ to the Al atom. In it Al2 is bonded to N23, N22, N6 and C114; N6 is bonded to B113, Al26, Al27 and Al2; B113 is bonded to N6, C121 and C128; C114 is bonded to H120, H119, C115 and Al2.", "eV": {"r²SCAN+rVV10": -2.63, "HSE06-D3(BJ)": -2.9, "rev-vdW-DF2": -2.47, "RPBE": -0.84}, "agreement": "The slab's 3 methods with dispersion agree on the sign, and span 0.43 eV, or 16% of r²SCAN+rVV10's value. RPBE, without dispersion, has the same sign as r²SCAN+rVV10."}], "rate_constants": {"about": "log₁₀ of rates in s⁻¹ over one saddle at one site, by harmonic transition-state theory. Each takes its method's energies, and r²SCAN+rVV10's quantum vibrations of the atoms that the zero-point terms cover, with those under 50 cm⁻¹ raised to that. The spread is that of the methods with dispersion. It isn't the whole error, since tunnelling, other paths, anharmonic motion and the other atoms' entropy are left out. None is given where a barrier is too low for the theory, or from a molecule that the method binds by under 3kT. They haven't been checked against measurements, and aren't rates of growth or etching.", "tables": [{"of": "Backwards from the path's end over the saddle.", "rates": [{"celsius": 1100, "log10_per_second": {"r²SCAN+rVV10": 11.1, "HSE06-D3(BJ)": 11.1, "rev-vdW-DF2": 11.1, "RPBE": 10.9}, "spread_in_decades": 0.0}, {"celsius": 1350, "log10_per_second": {"r²SCAN+rVV10": 11.3, "HSE06-D3(BJ)": 11.3, "rev-vdW-DF2": 11.3, "RPBE": 11.1}, "spread_in_decades": 0.0}, {"celsius": 1600, "log10_per_second": {"r²SCAN+rVV10": 11.4, "HSE06-D3(BJ)": 11.4, "rev-vdW-DF2": 11.5, "RPBE": 11.3}, "spread_in_decades": 0.1}]}]}, "notes": ["HSE06-D3(BJ)'s exact exchange is on VASP's coarser grid (PRECFOCK = Fast). "], "states": {"about": "All of these are r²SCAN+rVV10's, unless a key names another method. An atom's number is its place in the cell, and a bonded neighbour is any atom within about 1.3 times the sum of the covalent radii, which at a saddle can be a mere contact. Energies count from the surface before the step, with any arriving gas far away. An imaginary wavenumber is from DFT's curvature along a direction that the optimiser's model gave, so its size is roughly a lower limit. A slab's gap and edges are those of the whole thin slab at its k-points, surface states and underside included, so they aren't the material's own. Those points omit Γ, so they can overstate even the slab's gap, and serve only to compare states. Where a molecule has no bound empty level, its LUMO is a state of its box. The dipole is the whole cell's, and is positive where its positive end is on top. Bader's charges are from VASP's smooth valence density, in basins that critic2 found, and in tests lay up to 0.23 e from those of our DFT code (about 6% of Si's, and 10% of H's). ", "in_order": [{"state": "the surface before the step", "is": "a minimum", "bonded_neighbours_Å": {"Al2": "N6 1.76, N22 1.84, N23 1.84", "N6": "Al2 1.76, Al27 1.83, Al26 1.83"}, "bader_charges_e": {"Al2": 2.33, "N6": -2.32}, "gap_eV": {"r²SCAN+rVV10": 3.42, "HSE06-D3(BJ)": 4.17}, "band_edges_from_the_vacuum_eV": {"r²SCAN+rVV10": {"highest_filled": -5.84, "lowest_empty": -2.42}, "HSE06-D3(BJ)": {"highest_filled": -6.33, "lowest_empty": -2.16}}, "dipole_e_Å": 0.96}, {"state": "the arriving gas", "is": "a molecule of BC₆H₁₅", "lengths_Å": {"B113–C114": 1.57}, "bonded_neighbours_Å": {"B113": "C128 1.57, C121 1.57, C114 1.57", "C114": "H119 1.10, H120 1.10, C115 1.54, B113 1.57"}, "bader_charges_e": {"B113": 2.0, "C114": -0.56}, "homo_lumo_gap_eV": {"r²SCAN+rVV10": 5.9, "HSE06-D3(BJ)": 6.75}}, {"state": "the path's start", "is": "a minimum", "energy_eV": -2.1, "lengths_Å": {"B113–N6": 1.62, "C114–Al2": 2.15, "B113–C114": 1.86}, "bonded_neighbours_Å": {"Al2": "N23 1.84, N6 1.85, N22 1.86, C114 2.15, B113 2.33", "N6": "B113 1.62, Al2 1.85, Al26 1.88, Al27 1.90", "B113": "N6 1.62, C128 1.62, C121 1.64, C114 1.86, Al2 2.33", "C114": "H119 1.09, H120 1.12, C115 1.54, B113 1.86, Al2 2.15"}, "bader_charges_e": {"Al2": 2.41, "N6": -2.35, "B113": 1.95, "C114": -0.74, "sum over the atoms from the gas": -0.18}, "gap_eV": {"r²SCAN+rVV10": 3.28, "HSE06-D3(BJ)": 4.07}, "dipole_e_Å": 1.25, "other_bonds_since_the_reactants": "Al3–C115 and Al10–H131 formed"}, {"state": "the saddle", "is": "a saddle", "energy_eV": -2.09, "lengths_Å": {"B113–N6": 1.58, "C114–Al2": 2.11, "B113–C114": 2.01}, "angles_deg": {"C114–B113–N6": 107, "B113–C114–Al2": 69}, "bonded_neighbours_Å": {"Al2": "N23 1.85, N6 1.86, N22 1.87, C114 2.11, B113 2.34", "N6": "B113 1.58, Al2 1.86, Al26 1.88, Al27 1.90", "B113": "N6 1.58, C128 1.62, C121 1.63, C114 2.01, Al2 2.34", "C114": "H119 1.09, H120 1.12, C115 1.54, B113 2.01, Al2 2.11"}, "bader_charges_e": {"Al2": 2.4, "N6": -2.37, "B113": 1.94, "C114": -0.71, "sum over the atoms from the gas": -0.15}, "gap_eV": {"r²SCAN+rVV10": 3.29, "HSE06-D3(BJ)": 4.08}, "dipole_e_Å": 1.26, "other_bonds_since_the_reactants": "Al3–C115 and Al10–H131 formed"}, {"state": "the path's end", "is": "a minimum", "energy_eV": -2.47, "lengths_Å": {"B113–N6": 1.47, "C114–Al2": 2.01, "B113–C114": 2.98}, "bonded_neighbours_Å": {"Al2": "N23 1.89, N22 1.91, N6 1.98, C114 2.01", "N6": "B113 1.47, Al26 1.92, Al27 1.93, Al2 1.98", "B113": "N6 1.47, C128 1.59, C121 1.60", "C114": "H119 1.09, H120 1.10, C115 1.54, Al2 2.01"}, "bader_charges_e": {"Al2": 2.37, "N6": -2.37, "B113": 2.06, "C114": -0.63, "sum over the atoms from the gas": -0.12}, "gap_eV": {"r²SCAN+rVV10": 3.21, "HSE06-D3(BJ)": 4.01}, "dipole_e_Å": 1.25}]}, "structures": {"about": "Positions in Å of the reacting groups and the atoms that hold them, with the vacuum along +z. The slab is periodic in its plane, so two bonded atoms may be printed a cell apart. The minima and saddles are r²SCAN+rVV10's.", "the path's start": "Al2 4.70 2.48 13.69; Al3 7.74 2.57 13.57; N6 4.64 4.32 13.81; Al10 4.67 7.57 13.60; N22 3.13 1.86 12.91; N23 6.21 1.85 12.84; Al26 3.09 4.92 12.93; Al27 6.21 4.92 12.93; B113 4.70 4.05 15.41; C114 5.36 2.33 15.73; C115 6.87 2.09 15.89; H116 7.25 1.28 15.23; H117 7.45 3.03 15.79; H118 7.13 1.70 16.88; H119 4.93 2.38 16.73; H120 4.90 1.36 15.41; C121 3.26 3.99 16.17; C122 3.30 4.01 17.70; H123 2.30 3.91 18.13; H124 3.90 3.20 18.12; H125 3.72 4.94 18.08; H126 2.62 4.81 15.83; H127 2.68 3.10 15.86; C128 5.70 5.11 16.13; C129 5.08 6.51 16.07; H130 5.80 7.33 15.91; H131 4.29 6.54 15.28; H132 4.51 6.78 16.96; H133 5.88 4.86 17.18; H134 6.68 5.11 15.64", "the saddle": "Al2 4.71 2.47 13.73; Al3 7.74 2.57 13.58; N6 4.64 4.33 13.81; Al10 4.67 7.57 13.59; N22 3.13 1.86 12.92; N23 6.21 1.86 12.84; Al26 3.09 4.92 12.93; Al27 6.21 4.92 12.92; B113 4.68 4.12 15.38; C114 5.36 2.26 15.72; C115 6.88 2.04 15.88; H116 7.27 1.25 15.21; H117 7.44 2.98 15.80; H118 7.14 1.63 16.86; H119 4.95 2.44 16.71; H120 4.90 1.27 15.50; C121 3.26 4.03 16.17; C122 3.32 4.05 17.70; H123 2.32 3.94 18.14; H124 3.93 3.24 18.12; H125 3.74 4.98 18.07; H126 2.60 4.84 15.84; H127 2.68 3.13 15.87; C128 5.71 5.11 16.12; C129 5.12 6.53 16.08; H130 5.85 7.34 15.92; H131 4.31 6.59 15.32; H132 4.58 6.80 16.99; H133 5.88 4.84 17.17; H134 6.69 5.10 15.63", "the path's end": "Al2 4.71 2.38 13.87; Al3 7.73 2.56 13.60; N6 4.65 4.36 13.87; Al10 4.67 7.60 13.54; N22 3.14 1.88 12.92; N23 6.20 1.88 12.84; Al26 3.08 4.91 12.92; Al27 6.23 4.91 12.92; B113 4.61 4.73 15.30; C114 5.26 1.85 15.73; C115 6.79 1.90 15.90; H116 7.30 1.17 15.24; H117 7.18 2.93 15.76; H118 7.14 1.61 16.89; H119 4.81 2.43 16.54; H120 4.93 0.82 15.88; C121 3.33 4.48 16.22; C122 3.53 4.52 17.73; H123 2.60 4.31 18.26; H124 4.26 3.77 18.07; H125 3.89 5.49 18.08; H126 2.58 5.23 15.93; H127 2.82 3.55 15.93; C128 5.75 5.61 15.98; C129 5.19 7.04 16.10; H130 5.89 7.84 15.82; H131 4.24 7.20 15.53; H132 4.85 7.28 17.11; H133 5.98 5.24 16.98; H134 6.69 5.60 15.42"}, "run_times": ["relaxations with the learned potential PET-MAD and D3(BJ) (112 atoms): 27 s on 8 vCPUs (Intel Xeon).", "search for the step's paths with the learned potential PET-MAD and D3(BJ) (134 atoms): 2,824 s on 16 vCPUs (Intel Xeon).", "r²SCAN+rVV10 relaxation in VASP, with the learned potential PET-MAD choosing the steps, 7 runs (112 to 134 atoms): 451 to 1,042 s each on 32 vCPUs (AMD EPYC, Intel Xeon).", "r²SCAN+rVV10 single point in VASP, after a rough start in RPBE, 10 runs (112 to 134 atoms): 295 to 894 s each on 32 vCPUs (AMD EPYC, Intel Xeon).", "r²SCAN+rVV10 relaxation of a molecule in VASP, with the learned potential PET-MAD choosing the steps (22 atoms): 557 s on 8 vCPUs (AMD EPYC).", "r²SCAN+rVV10 single point of a molecule in VASP, after a rough start in RPBE (22 atoms): 169 s on 8 vCPUs (AMD EPYC).", "r²SCAN+rVV10 search for saddles and their ends in VASP, with the learned potential PET-MAD choosing the steps (134 atoms): 6,304 s on 32 vCPUs (AMD EPYC).", "rev-vdW-DF2 single point of a molecule in VASP, after a rough start in RPBE (22 atoms): 82 s on 8 vCPUs (AMD EPYC).", "RPBE single point of a molecule in VASP, after a rough start in RPBE (22 atoms): 58 s on 8 vCPUs (AMD EPYC).", "HSE06-D3(BJ) single point of a molecule in VASP, after a rough start in RPBE (22 atoms): 82 s on 8 vCPUs (AMD EPYC).", "rev-vdW-DF2 single point in VASP, after a rough start in RPBE, 5 runs (112 to 134 atoms): 253 to 382 s each on 16 vCPUs (AMD EPYC, Intel Xeon).", "RPBE single point in VASP, after a rough start in RPBE, 5 runs (112 to 134 atoms): 243 to 336 s each on 16 vCPUs (AMD EPYC, Intel Xeon).", "HSE06-D3(BJ) single point in VASP, after a rough start in RPBE, 5 runs (112 to 134 atoms): 1,451 to 2,280 s each on 32 vCPUs (AMD EPYC).", "r²SCAN+rVV10 force constants by finite differences in VASP, 4 runs (112 to 134 atoms): 4,133 to 13,084 s each on 32 vCPUs (AMD EPYC, Intel Xeon).", "r²SCAN+rVV10 force constants by finite differences in VASP (22 atoms): 5,444 s on 8 vCPUs (AMD EPYC).", "search for the lowest product with the learned potential PET-MAD and D3(BJ) (134 atoms): 567 s on 16 vCPUs (AMD EPYC)."]}